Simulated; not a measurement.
{"formula": "Sr2AuNpS5", "space_group": "Cmc2_1", "property": "plasma frequency and Fermi velocity", "method": {"name": "r²SCAN", "program": "The DFT code and BoltzTraP2 26.3.1", "known_error": "In our tests on 28 metals, its plasma frequencies missed the measured ones by 13% in the median and were mostly too high, most of all in the magnets Fe and FeSn, at 1.7 and 2.6 times the measured."}, "notes": ["BoltzTraP2 interpolated the bands from 389 irreducible k-points. The sums over the Fermi surface are at 300 K, without spin–orbit coupling. The plasma frequency is Drude's, unscreened. All electrons are taken to have one mean free path λ, which isn't calculated. Correlations that make electrons heavier are left out.", "In reality an actinide's 5f bands are much changed by spin–orbit coupling and by correlation, which are left out, so these figures are only a rough guide wherever those bands reach the Fermi level.", "These are the figures of the magnetic order that is given, and can change much with that order.", "The remaining notes are on the crystal's structure and ground state.", "A partly filled 5f shell has several states in r²SCAN, and a calculation can end in one that is up to 0.1 eV per atom above the lowest, with another gap and another ranking of the magnetic orders.", "The ground state's moments on neptunium are the spins alone, without the orbital moments that spin–orbit coupling brings. The real moments on neptunium, and their order, may be quite different, or they may vanish.", "r²SCAN puts the filled 5f levels of neptunium too high and the empty ones too low, which can close a gap.", "r²SCAN can give a metal moments that are too large, or that the real one lacks, and can choose the wrong order."], "caution": "Some of these results are doubtful; see the notes after them.", "values": {"plasma_frequency_eV": 1.66, "rms_fermi_velocity_1e5_m_per_s": 3.44, "resistivity_times_mean_free_path_1e-16_ohm_m2": 63.3, "lowest_plasma_frequency_eV": 0.09, "highest_plasma_frequency_eV": 2.49, "resistivity_times_mean_free_path_along_best_axis_1e-16_ohm_m2": 29.7, "resistivity_times_mean_free_path_along_worst_axis_1e-16_ohm_m2": null}, "structure": {"cell": {"a": 3.962, "b": 17.618, "c": 12.456}, "sites": [["Sr", "4a", 0, 0.1175, 0], ["Sr", "4a", 0, 0.1255, 0.3643], ["Au", "4a", 0, 0.4635, 0.239], ["Np", "4a", 0, 0.1991, 0.6753], ["S", "4a", 0, 0.0461, 0.6325], ["S", "4a", 0, 0.2951, 0.0272], ["S", "4a", 0, 0.3016, 0.3255], ["S", "4a", 0, 0.3493, 0.6795], ["S", "4a", 0, 0.498, 0.9199]], "relaxed_in": "r²SCAN", "starting_structure": "a calculated one from the Alexandria database"}, "ground_state": {"method": "r²SCAN", "program": "dft", "energy_above_hull_meV_per_atom": 77, "magnetic_order": "antiferromagnetic", "kind_of_order_is_decided_in_this_method": false}, "notes_on_the_results": {"notes": ["The plasma frequency is 2.49 eV along a, 1.45 along c and 0.09 along b, with a root mean square of 1.66. On their own k-mesh, these sums have 0.22 states per eV and atom at the Fermi level.", "The resistivity times λ is 29.7 × 10⁻¹⁶ Ω m² along a, 73.0 along c and 18000 along b, with a harmonic mean of 63.3. A product of over 999 isn't given as a value, since it is only rough, and the k-mesh's noise can make it far too low.", "A plasma frequency under 0.2 eV may be mostly the k-mesh's noise.", "The remaining notes are on the crystal's structure and ground state.", "The magnetic order is undecided, since the states that were compared may fill their orbitals differently.", "Spin–orbit coupling takes the ground state's density of states at the Fermi level from 0.23 to 0.34 per eV per atom."]}, "run_times": {"this_property": ["r²SCAN single point with band energies, 5 runs (18 atoms, 240 k-points, spin-polarised): from 9.0 min (bands at 137 k-points) to 28 min (bands at 320 k-points) on 16 vCPUs, summing to 1.7 h.", "BoltzTraP2, band interpolation and Boltzmann transport, 3 runs (18 atoms, 10 bands): from 2 s (56 irreducible k-points) to 3 s (389 irreducible k-points) on 4 vCPUs, summing to 7 s.", "Together these used 28 vCPU-hours."]}}